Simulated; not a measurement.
{"series": "A free film of polar orthorhombic (Pca2₁) HfO2 with (101) faces, 8 layers of cations thick, at its crystal's own lattice, with n × (HCl taken up) on each face of the cell", "what_changes": "the number n", "about": "These values are gathered from the members' own records, and the series may have further members that aren't given here. A pair of members is compared in the methods that have both. The methods disagree on it if two put it in opposite orders, each by more than any stated margin, and it's otherwise too close to tell if one is within that margin. Signs are counted likewise. A percentage is null where the mean size is within the margin. Agreement between methods doesn't show that they're right.", "quantities": [{"quantity": "the film's energy over the compound's usual crystal, against free HCl at 0 K, in meV per cation", "methods_and_checks": ["Single points, in VASP unless another code is named, on r²SCAN+rVV10 structures that the learned potential PET-MAD searched, at 0 K with static nuclei. One-shot HSE06 is HSE06's energy and levels on r²SCAN+rVV10's orbitals, without self-consistency. It hasn't been checked against measurements. A search with twice the effort, from another seed, found a lower form, by over 0.02 J/m², in 3 of 34 films with an ending or moved ions that keep their phase. The largest gain was 0.09 J/m², or 8% of their mean surface energy. The records give the forms so found, but a film with no such start may have missed as much."], "members": [{"member": "n = 1", "note": "A film that we count as having left this phase is 0.17 J/m² lower in r²SCAN+rVV10. Its faces have over 11 μC/cm² of uncancelled charge. Any faces with which it leaves its phase are passed over, so its faces needn't be those that it has at other thicknesses. The bare film that its change counts from is only metastable, 0.27 J/m² over one that has left the phase, in r²SCAN+rVV10.", "r²SCAN+rVV10": 349.9, "r²SCAN": 308.5, "PBEsol": 291.3, "LDA": 311.8, "one-shot HSE06": 282.1}, {"member": "n = 3", "note": "A film that we count as having left this phase is 0.20 J/m² lower in r²SCAN+rVV10. Its faces have over 11 μC/cm² of uncancelled charge. Any faces with which it leaves its phase are passed over, so its faces needn't be those that it has at other thicknesses. It lies on another cut of the crystal than the one that breaks the fewest bonds, on which it ended higher or left its phase. Its cut leaves part of a rumpled layer on each face, so each of its layers here joins parts of two. Like films may lie on either cut, and a difference between them can be mainly due to that. The bare film that its change counts from lies on another cut of the crystal, so that change includes rearranging the film from one cut to the other. The bare film that its change counts from is only metastable, 0.27 J/m² over one that has left the phase, in r²SCAN+rVV10.", "r²SCAN+rVV10": 40.8, "r²SCAN": 51.6, "PBEsol": 39.9, "LDA": -34.2, "one-shot HSE06": 70.8}], "agreement": {"margin": 3.0, "all methods": {"on_each_member's_sign": {"agree": 1, "disagree": 1}, "on_each_pair's_order": {"agree": 1, "disagree": 0}}, "r²SCAN against r²SCAN+rVV10": {"on_each_member's_sign": {"agree": 2, "disagree": 0}, "on_each_pair's_order": {"agree": 1, "disagree": 0}, "mean_difference": -15.3, "mean_absolute_difference_as_percent_of_the_mean_size": 13.4, "mean_absolute_difference_in_changes_between_members_as_percent_of_their_mean_size": 16.9}, "PBEsol against r²SCAN+rVV10": {"on_each_member's_sign": {"agree": 2, "disagree": 0}, "on_each_pair's_order": {"agree": 1, "disagree": 0}, "mean_difference": -29.7, "mean_absolute_difference_as_percent_of_the_mean_size": 15.2, "mean_absolute_difference_in_changes_between_members_as_percent_of_their_mean_size": 18.7}, "LDA against r²SCAN+rVV10": {"on_each_member's_sign": {"agree": 1, "disagree": 1}, "on_each_pair's_order": {"agree": 1, "disagree": 0}, "mean_difference": -56.5, "mean_absolute_difference_as_percent_of_the_mean_size": 28.9, "mean_absolute_difference_in_changes_between_members_as_percent_of_their_mean_size": 11.9}, "one-shot HSE06 against r²SCAN+rVV10": {"on_each_member's_sign": {"agree": 2, "disagree": 0}, "on_each_pair's_order": {"agree": 1, "disagree": 0}, "mean_difference": -18.9, "mean_absolute_difference_as_percent_of_the_mean_size": 25.0, "mean_absolute_difference_in_changes_between_members_as_percent_of_their_mean_size": 31.6}}}, {"quantity": "the film's gap, in eV", "methods_and_checks": ["Single points, in VASP unless another code is named, on r²SCAN+rVV10 structures that the learned potential PET-MAD searched, at 0 K with static nuclei. One-shot HSE06 is HSE06's energy and levels on r²SCAN+rVV10's orbitals, without self-consistency. The crystals' ionisation energies in HSE06, one-shot or self-consistent, against 9 from photoemission on oxides and GaN: 7% off on average (our mark is 10%), and 3 are too large in size; the changes between them are 71% off (mark 50%), and 24 of 27 go the right way. This missed our marks. A search with twice the effort, from another seed, found a lower form, by over 0.02 J/m², in 3 of 34 films with an ending or moved ions that keep their phase. The largest gain was 0.09 J/m², or 8% of their mean surface energy. The records give the forms so found, but a film with no such start may have missed as much. With hydrogen on the faces, the levels depend on which of several nearly tied arrangements is lowest. In 33 of our first 94 watered films with several forms, those within 0.1 eV of each other differed by over 0.5 eV in the vacuum's step, and by up to 1.9 eV, or 30% of an ionisation energy. One-shot gaps are wider than self-consistent ones by 10% in TiO2, 32% in CeO2, and within 5% of them in our other compounds that had both."], "members": [{"member": "n = 1", "note": "A film that we count as having left this phase is 0.17 J/m² lower in r²SCAN+rVV10. Its faces have over 11 μC/cm² of uncancelled charge. Any faces with which it leaves its phase are passed over, so its faces needn't be those that it has at other thicknesses. The bare film that its change counts from is only metastable, 0.27 J/m² over one that has left the phase, in r²SCAN+rVV10.", "r²SCAN+rVV10": 3.25, "one-shot HSE06": 4.47}, {"member": "n = 3", "note": "A film that we count as having left this phase is 0.20 J/m² lower in r²SCAN+rVV10. Its faces have over 11 μC/cm² of uncancelled charge. Any faces with which it leaves its phase are passed over, so its faces needn't be those that it has at other thicknesses. It lies on another cut of the crystal than the one that breaks the fewest bonds, on which it ended higher or left its phase. Its cut leaves part of a rumpled layer on each face, so each of its layers here joins parts of two. Like films may lie on either cut, and a difference between them can be mainly due to that. The bare film that its change counts from lies on another cut of the crystal, so that change includes rearranging the film from one cut to the other. The bare film that its change counts from is only metastable, 0.27 J/m² over one that has left the phase, in r²SCAN+rVV10.", "r²SCAN+rVV10": 2.83, "one-shot HSE06": 3.96}], "agreement": {"margin": 0.05, "one-shot HSE06 against r²SCAN+rVV10": {"on_each_member's_sign": {"agree": 2, "disagree": 0}, "on_each_pair's_order": {"agree": 1, "disagree": 0}, "mean_difference": 1.17, "mean_absolute_difference_as_percent_of_the_mean_size": 38.7, "mean_absolute_difference_in_changes_between_members_as_percent_of_their_mean_size": 21.4}}}, {"quantity": "the energy of the change from the bare film, against free HCl at 0 K, in eV for each (HCl taken up)", "methods_and_checks": ["Single points, in VASP unless another code is named, on r²SCAN+rVV10 structures that the learned potential PET-MAD searched, at 0 K with static nuclei. One-shot HSE06 is HSE06's energy and levels on r²SCAN+rVV10's orbitals, without self-consistency. It hasn't been checked against measurements. A search with twice the effort, from another seed, found a lower form, by over 0.02 J/m², in 3 of 34 films with an ending or moved ions that keep their phase. The largest gain was 0.09 J/m², or 8% of their mean surface energy. The records give the forms so found, but a film with no such start may have missed as much."], "members": [{"member": "n = 1", "note": "A film that we count as having left this phase is 0.17 J/m² lower in r²SCAN+rVV10. Its faces have over 11 μC/cm² of uncancelled charge. Any faces with which it leaves its phase are passed over, so its faces needn't be those that it has at other thicknesses. The bare film that its change counts from is only metastable, 0.27 J/m² over one that has left the phase, in r²SCAN+rVV10.", "r²SCAN+rVV10": -2.942, "r²SCAN": -2.792, "PBEsol": -2.625, "LDA": -2.906, "one-shot HSE06": -2.705}, {"member": "n = 3", "note": "A film that we count as having left this phase is 0.20 J/m² lower in r²SCAN+rVV10. Its faces have over 11 μC/cm² of uncancelled charge. Any faces with which it leaves its phase are passed over, so its faces needn't be those that it has at other thicknesses. It lies on another cut of the crystal than the one that breaks the fewest bonds, on which it ended higher or left its phase. Its cut leaves part of a rumpled layer on each face, so each of its layers here joins parts of two. Like films may lie on either cut, and a difference between them can be mainly due to that. The bare film that its change counts from lies on another cut of the crystal, so that change includes rearranging the film from one cut to the other. The bare film that its change counts from is only metastable, 0.27 J/m² over one that has left the phase, in r²SCAN+rVV10.", "r²SCAN+rVV10": -1.805, "r²SCAN": -1.616, "PBEsol": -1.545, "LDA": -1.891, "one-shot HSE06": -1.465}], "agreement": {"margin": 0.03, "all methods": {"on_each_member's_sign": {"agree": 2, "disagree": 0}, "on_each_pair's_order": {"agree": 1, "disagree": 0}}, "r²SCAN against r²SCAN+rVV10": {"on_each_member's_sign": {"agree": 2, "disagree": 0}, "on_each_pair's_order": {"agree": 1, "disagree": 0}, "mean_difference": 0.17, "mean_absolute_difference_as_percent_of_the_mean_size": 7.1, "mean_absolute_difference_in_changes_between_members_as_percent_of_their_mean_size": 3.4}, "PBEsol against r²SCAN+rVV10": {"on_each_member's_sign": {"agree": 2, "disagree": 0}, "on_each_pair's_order": {"agree": 1, "disagree": 0}, "mean_difference": 0.289, "mean_absolute_difference_as_percent_of_the_mean_size": 12.2, "mean_absolute_difference_in_changes_between_members_as_percent_of_their_mean_size": 5.0}, "LDA against r²SCAN+rVV10": {"on_each_member's_sign": {"agree": 2, "disagree": 0}, "on_each_pair's_order": {"agree": 1, "disagree": 0}, "mean_difference": -0.025, "mean_absolute_difference_as_percent_of_the_mean_size": 2.6, "mean_absolute_difference_in_changes_between_members_as_percent_of_their_mean_size": 10.7}, "one-shot HSE06 against r²SCAN+rVV10": {"on_each_member's_sign": {"agree": 2, "disagree": 0}, "on_each_pair's_order": {"agree": 1, "disagree": 0}, "mean_difference": 0.288, "mean_absolute_difference_as_percent_of_the_mean_size": 12.2, "mean_absolute_difference_in_changes_between_members_as_percent_of_their_mean_size": 9.1}}}, {"quantity": "the vacuum's level beside the polarisation's negative face, over that beside its positive one, in eV", "methods_and_checks": ["Single points, in VASP unless another code is named, on r²SCAN+rVV10 structures that the learned potential PET-MAD searched, at 0 K with static nuclei. One-shot HSE06 is HSE06's energy and levels on r²SCAN+rVV10's orbitals, without self-consistency. It hasn't been checked against measurements. A search with twice the effort, from another seed, found a lower form, by over 0.02 J/m², in 3 of 34 films with an ending or moved ions that keep their phase. The largest gain was 0.09 J/m², or 8% of their mean surface energy. The records give the forms so found, but a film with no such start may have missed as much. With hydrogen on the faces, the levels depend on which of several nearly tied arrangements is lowest. In 33 of our first 94 watered films with several forms, those within 0.1 eV of each other differed by over 0.5 eV in the vacuum's step, and by up to 1.9 eV, or 30% of an ionisation energy."], "members": [{"member": "n = 1", "note": "A film that we count as having left this phase is 0.17 J/m² lower in r²SCAN+rVV10. Its faces have over 11 μC/cm² of uncancelled charge. Any faces with which it leaves its phase are passed over, so its faces needn't be those that it has at other thicknesses. The bare film that its change counts from is only metastable, 0.27 J/m² over one that has left the phase, in r²SCAN+rVV10.", "r²SCAN+rVV10": 2.31, "r²SCAN": 2.31, "PBEsol": 2.08, "LDA": 2.05}, {"member": "n = 3", "note": "A film that we count as having left this phase is 0.20 J/m² lower in r²SCAN+rVV10. Its faces have over 11 μC/cm² of uncancelled charge. Any faces with which it leaves its phase are passed over, so its faces needn't be those that it has at other thicknesses. It lies on another cut of the crystal than the one that breaks the fewest bonds, on which it ended higher or left its phase. Its cut leaves part of a rumpled layer on each face, so each of its layers here joins parts of two. Like films may lie on either cut, and a difference between them can be mainly due to that. The bare film that its change counts from lies on another cut of the crystal, so that change includes rearranging the film from one cut to the other. The bare film that its change counts from is only metastable, 0.27 J/m² over one that has left the phase, in r²SCAN+rVV10.", "r²SCAN+rVV10": 1.77, "r²SCAN": 1.78, "PBEsol": 1.6, "LDA": 1.58}], "agreement": {"margin": 0.05, "all methods": {"on_each_member's_sign": {"agree": 2, "disagree": 0}, "on_each_pair's_order": {"agree": 1, "disagree": 0}}, "r²SCAN against r²SCAN+rVV10": {"on_each_member's_sign": {"agree": 2, "disagree": 0}, "on_each_pair's_order": {"agree": 1, "disagree": 0}, "mean_difference": 0.005, "mean_absolute_difference_as_percent_of_the_mean_size": 0.2, "mean_absolute_difference_in_changes_between_members_as_percent_of_their_mean_size": 1.9}, "PBEsol against r²SCAN+rVV10": {"on_each_member's_sign": {"agree": 2, "disagree": 0}, "on_each_pair's_order": {"agree": 1, "disagree": 0}, "mean_difference": -0.2, "mean_absolute_difference_as_percent_of_the_mean_size": 9.8, "mean_absolute_difference_in_changes_between_members_as_percent_of_their_mean_size": 11.1}, "LDA against r²SCAN+rVV10": {"on_each_member's_sign": {"agree": 2, "disagree": 0}, "on_each_pair's_order": {"agree": 1, "disagree": 0}, "mean_difference": -0.225, "mean_absolute_difference_as_percent_of_the_mean_size": 11.0, "mean_absolute_difference_in_changes_between_members_as_percent_of_their_mean_size": 13.0}}}, {"quantity": "the polar shift in the film's middle, as a percentage of the crystal's", "methods_and_checks": ["Single points, in VASP unless another code is named, on r²SCAN+rVV10 structures that the learned potential PET-MAD searched, at 0 K with static nuclei. One-shot HSE06 is HSE06's energy and levels on r²SCAN+rVV10's orbitals, without self-consistency. It hasn't been checked against measurements. A search with twice the effort, from another seed, found a lower form, by over 0.02 J/m², in 3 of 34 films with an ending or moved ions that keep their phase. The largest gain was 0.09 J/m², or 8% of their mean surface energy. The records give the forms so found, but a film with no such start may have missed as much. With hydrogen on the faces, the levels depend on which of several nearly tied arrangements is lowest. In 33 of our first 94 watered films with several forms, those within 0.1 eV of each other differed by over 0.5 eV in the vacuum's step, and by up to 1.9 eV, or 30% of an ionisation energy."], "members": [{"member": "n = 1", "note": "A film that we count as having left this phase is 0.17 J/m² lower in r²SCAN+rVV10. Its faces have over 11 μC/cm² of uncancelled charge. Any faces with which it leaves its phase are passed over, so its faces needn't be those that it has at other thicknesses. The bare film that its change counts from is only metastable, 0.27 J/m² over one that has left the phase, in r²SCAN+rVV10.", "r²SCAN+rVV10": 51.0}, {"member": "n = 3", "note": "A film that we count as having left this phase is 0.20 J/m² lower in r²SCAN+rVV10. Its faces have over 11 μC/cm² of uncancelled charge. Any faces with which it leaves its phase are passed over, so its faces needn't be those that it has at other thicknesses. It lies on another cut of the crystal than the one that breaks the fewest bonds, on which it ended higher or left its phase. Its cut leaves part of a rumpled layer on each face, so each of its layers here joins parts of two. Like films may lie on either cut, and a difference between them can be mainly due to that. The bare film that its change counts from lies on another cut of the crystal, so that change includes rearranging the film from one cut to the other. The bare film that its change counts from is only metastable, 0.27 J/m² over one that has left the phase, in r²SCAN+rVV10.", "r²SCAN+rVV10": 52.0}]}]}